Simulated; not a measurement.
{"material": "amorphous Si₉₀C₁₀ at 2.202 g/cm³", "family": "covalent amorphous films", "design": {"base": "Si", "second": "C", "second_percent": 10, "third": null, "third_percent": 0, "fourth": null, "fourth_percent": 0, "packing": 93}, "nominal_atomic_percent": {"C": 10.0, "Si": 90.0}, "method": "One cell of this glass, which learned potentials quenched from the melt and DFT then relaxed. One cell's values scatter about the glass's. Springs hindered gas molecules from forming while it was hot, and where there is Si they also hinder any O from bonding to C or H. The density is an input. So fast a quench leaves far more dangling bonds than a real film has, and the composition may really crystallise or unmix. VASP then calculated the cells in r²SCAN+rVV10 at one k-point, without spin. A cell counts as relaxed if no force is over 0.15 eV/Å. A learned potential proposes how the ions follow a strain or a field, and directions in which it slides are pinned. That can leave one cell's modulus a fifth too high. The moduli are Voigt's averages, an upper bound. Neighbours are counted within 0.4 Å of the sum of their covalent radii but not across four-membered rings, and their means are over the atoms other than hydrogen. The mean bond length averages each kind of bond's median, and leaves out bonds to hydrogen. The formation energy is from the elements' crystals and molecules, whose runs had their own cutoff and k-meshes, with no correction. The electrons' responses are plain r²SCAN's. The spectrum is of independent electrons on a finer mesh, with the empty bands raised by HSE06's shift. The index is at 633 nm, from ε∞ in a finite field, with that spectrum's dispersion. A defect's absorption can pull a cell's index below √ε∞.", "check_against_measurements": {"summary": "Against measurements on deposited films, at their measured densities, this method's mean error, and its root-mean-square error in a change, were: Young's modulus 15% high and 31% (9 cases, and 4 with no value); index 31% high and 76% (10 cases, and 7 with no value); dielectric constant κ 4% low and 23% (13 cases, and 1 with no value). Over amorphous materials of all sorts, they were 1% high and 2% for 50 bond lengths, and 1% high and 13% for 53 coordination numbers. The index did no better than predicting no change. No formation energy or thermal conductivity was compared.", "properties": {"Young's modulus": {"bar": "missed, with an error in a change of 31%, against a bar of 22% and 143% for predicting no change", "least_change_taken_as_resolved": "37%"}, "dielectric constant κ": {"bar": "missed, with an error in a change of 23%, against a bar of 15% and 40% for predicting no change", "least_change_taken_as_resolved": "27%"}, "mean bond length": {"bar": "missed, with an error in a change of 2.7% among films, against a bar of 2% and 22% for predicting no change", "least_change_taken_as_resolved": "4%"}, "mean coordination number": {"bar": "missed, with an error in a change of 13% (15% among films), against a bar of 10% and 69% for predicting no change", "least_change_taken_as_resolved": "17%"}}, "failed": {"refractive index": "an error in a change of 76%, against a bar of 3.5% and 18% for predicting no change"}}, "atoms_in_the_cell": {"C": 10, "Si": 90}, "density_g_per_cm3": 2.202, "youngs_modulus_gpa": 121.663, "mean_coordination": 3.92, "mean_bond_length_angstrom": 2.304, "formation_energy_ev_per_atom": 0.296, "pressure_gpa": -3.526, "bulk_modulus_gpa": 68.676, "shear_modulus_gpa": 50.494, "failures": [], "structure_from_the_learned_potential": {"cubic_cell_side_angstrom": 12.592, "positions_angstrom": {"C": [[10.759, 10.554, 9.345], [5.695, 9.503, 6.584], [8.114, 10.216, 8.308], [7.239, 7.454, 7.491], [8.64, 11.135, 7.437], [5.067, 8.223, 6.131], [11.294, 0.408, 7.169], [8.545, 1.323, 6.124], [5.039, 5.23, 6.155], [8.311, 6.677, 7.969]], "Si": [[4.691, 5.657, 4.409], [0.865, 9.665, 2.288], [8.303, 7.229, 2.295], [6.831, 0.837, 10.608], [3.025, 4.334, 3.205], [6.856, 5.51, 3.232], [7.306, 2.735, 5.756], [4.903, 10.245, 11.812], [8.319, 4.741, 4.966], [5.007, 8.562, 0.852], [0.26, 6.593, 5.077], [11.685, 11.212, 1.914], [6.601, 9.181, 8.179], [0.1, 0.809, 10.477], [10.638, 11.059, 4.049], [0.172, 0.761, 1.422], [5.186, 3.504, 6.639], [11.89, 4.861, 9.081], [1.8, 0.385, 12.112], [11.515, 0.366, 5.168], [1.097, 10.222, 5.772], [1.993, 8.028, 5.862], [9.863, 1.658, 7.53], [0.681, 2.926, 9.468], [5.31, 6.667, 7.19], [1.783, 10.104, 9.277], [1.77, 5.832, 1.812], [10.805, 3.988, 7.233], [7.304, 8.066, 0.373], [2.106, 3.913, 11.14], [7.177, 12.27, 2.122], [4.626, 1.136, 3.512], [3.39, 2.241, 12.203], [10.621, 6.516, 1.872], [4.02, 7.909, 4.639], [10.54, 11.255, 7.6], [6.771, 11.691, 12.318], [3.618, 5.728, 11.132], [9.167, 9.547, 9.715], [5.471, 11.263, 5.946], [10.742, 11.994, 10.647], [8.301, 11.117, 3.888], [6.293, 4.018, 1.458], [9.193, 1.222, 9.976], [8.845, 6.934, 9.703], [9.803, 3.007, 11.545], [11.666, 2.848, 0.57], [0.846, 0.825, 3.741], [11.346, 9.788, 5.901], [11.192, 7.457, 6.416], [12.046, 8.692, 11.844], [0.356, 0.762, 8.129], [5.114, 9.301, 3.051], [10.599, 10.5, 12.563], [2.616, 10.788, 11.444], [4.351, 11.387, 3.808], [5.477, 8.601, 10.141], [1.734, 2.866, 4.649], [3.715, 1.928, 5.642], [8.47, 3.214, 0.914], [6.942, 8.221, 5.779], [10.376, 3.82, 4.246], [7.447, 8.962, 3.652], [11.445, 6.425, 12.276], [10.326, 4.175, 2.003], [10.243, 5.247, 10.663], [12.411, 4.233, 5.406], [8.654, 1.386, 2.381], [1.602, 9.093, 0.135], [5.746, 4.968, 11.873], [0.132, 7.301, 2.847], [9.682, 1.623, 4.55], [12.428, 7.21, 8.45], [5.481, 2.781, 11.042], [4.908, 0.559, 9.134], [1.946, 11.207, 3.833], [4.2, 2.779, 1.81], [1.86, 11.633, 7.514], [7.774, 12.1, 6.041], [9.386, 5.865, 6.711], [8.381, 9.976, 12.001], [12.174, 9.318, 9.624], [4.034, 6.991, 9.197], [6.712, 2.141, 3.534], [6.926, 6.884, 11.039], [3.058, 7.219, 0.329], [0.52, 4.705, 0.116], [2.114, 7.934, 8.241], [3.949, 12.584, 7.082], [4.901, 2.757, 8.818]]}}, "structure_relaxed_by_dft": {"cubic_cell_side_angstrom": 12.592, "positions_angstrom": {"C": [[10.765, 10.503, 9.367], [5.651, 9.552, 6.618], [8.101, 10.216, 8.34], [7.277, 7.55, 7.455], [8.649, 11.115, 7.454], [5.009, 8.265, 6.153], [11.319, 0.382, 7.178], [8.591, 1.296, 6.133], [4.929, 5.303, 6.068], [8.318, 6.759, 7.928]], "Si": [[4.635, 5.717, 4.294], [0.862, 9.652, 2.309], [8.264, 7.175, 2.294], [6.95, 0.721, 10.666], [2.985, 4.328, 3.171], [6.793, 5.426, 3.164], [7.366, 2.764, 6.0], [4.874, 10.194, 11.84], [8.29, 4.719, 4.974], [4.99, 8.514, 0.877], [0.253, 6.588, 5.082], [11.659, 11.171, 1.918], [6.566, 9.215, 8.203], [0.062, 0.761, 10.522], [10.628, 11.028, 4.056], [0.121, 0.734, 1.434], [4.971, 3.631, 6.669], [11.854, 4.867, 9.098], [1.737, 0.327, 12.164], [11.523, 0.342, 5.164], [1.125, 10.276, 5.825], [1.981, 8.057, 5.845], [9.88, 1.626, 7.557], [0.578, 2.895, 9.496], [5.241, 6.702, 7.16], [1.792, 10.094, 9.298], [1.724, 5.814, 1.792], [10.786, 3.986, 7.232], [7.255, 7.948, 0.347], [2.064, 3.834, 11.136], [7.18, 12.285, 2.128], [4.634, 1.152, 3.516], [3.318, 2.15, 12.254], [10.6, 6.536, 1.873], [4.003, 7.973, 4.609], [10.552, 11.223, 7.618], [6.779, 11.606, 12.34], [3.569, 5.665, 11.073], [9.148, 9.515, 9.75], [5.443, 11.344, 6.028], [10.752, 11.924, 10.695], [8.288, 11.087, 3.891], [6.212, 4.034, 1.278], [9.246, 1.178, 10.029], [8.802, 6.928, 9.721], [9.784, 2.988, 11.575], [11.631, 2.848, 0.597], [0.842, 0.808, 3.735], [11.364, 9.788, 5.915], [11.197, 7.465, 6.423], [12.068, 8.63, 11.852], [0.363, 0.751, 8.17], [5.096, 9.365, 3.045], [10.586, 10.398, 12.587], [2.587, 10.747, 11.487], [4.323, 11.431, 3.888], [5.464, 8.589, 10.152], [1.697, 2.859, 4.637], [3.675, 1.962, 5.646], [8.42, 3.251, 0.911], [6.88, 8.295, 5.767], [10.35, 3.807, 4.231], [7.405, 8.937, 3.633], [11.418, 6.394, 12.271], [10.286, 4.199, 2.002], [10.183, 5.227, 10.669], [12.388, 4.227, 5.403], [8.503, 1.511, 2.479], [1.613, 9.033, 0.164], [5.672, 4.759, 11.607], [0.113, 7.304, 2.853], [9.696, 1.601, 4.559], [12.437, 7.189, 8.46], [5.304, 2.435, 10.948], [5.405, 1.252, 8.908], [1.931, 11.205, 3.849], [4.19, 2.767, 1.803], [1.932, 11.685, 7.597], [7.777, 12.085, 6.05], [9.389, 5.897, 6.664], [8.366, 9.868, 12.023], [12.193, 9.286, 9.633], [4.023, 6.991, 9.193], [6.642, 2.328, 3.744], [6.851, 6.777, 10.988], [3.07, 7.155, 0.315], [0.49, 4.675, 0.104], [2.115, 7.938, 8.216], [4.005, 0.183, 7.244], [6.536, 3.214, 8.264]]}}, "run_times": ["melt and quenches on learned NEPs in LAMMPS, and an anneal on PET-MAD-S 1.6, 6 runs (100 atoms): 2,763 to 4,478 s each on 4 vCPUs (AMD EPYC, Intel Xeon).", "r²SCAN+rVV10 relaxation in VASP, 6 runs (100 atoms): 329 to 2,093 s each on 16 vCPUs (AMD EPYC, Intel Xeon).", "r²SCAN response to a field in VASP (100 atoms): 1,730 s on 16 vCPUs (AMD EPYC).", "r²SCAN+rVV10 force constants in VASP (100 atoms): 445 s on 16 vCPUs (Intel Xeon).", "r²SCAN+rVV10 elastic constants in VASP, 6 runs (100 atoms): 721 to 1,201 s each on 16 vCPUs (AMD EPYC, Intel Xeon).", "HSE06 levels in VASP, 4 runs (100 atoms): 66 to 137 s each on 16 vCPUs (AMD EPYC, Intel Xeon).", "r²SCAN optical spectrum in VASP, 4 runs (100 atoms): 371 to 573 s each on 16 vCPUs (AMD EPYC, Intel Xeon).", "r²SCAN response to a field in VASP, with no result, 3 runs: 58 to 115 s each on 16 vCPUs (AMD EPYC, Intel Xeon)."]}